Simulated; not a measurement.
{"formula": "Y2MnPt3Ga4", "space_group": "P-4m2", "property": "electric field gradients and quadrupole couplings", "method": {"name": "r²SCAN", "program": "dft", "known_error": "These runs use the DFT code's usual PAW data, as the ground state did."}, "notes": ["The gradients are for atoms at rest. Vzz is the tensor's principal value of largest size. A coupling is the size of eQVzz/h, for the isotope's tabulated quadrupole moment Q (Stone, IAEA, INDC(NDS)-0833, 2021). A site's number counts its element's sites in the structure's order.", "Spin–orbit coupling is left out, which can move the gradients at and beside Pt. In our tests it moved some heavy elements' by next to nothing, and Bi's in Bi₂Se₃ by over half.", "The remaining notes are on the crystal's structure and ground state.", "r²SCAN can give a metal moments that are too large, or that the real one lacks, and can choose the wrong order."], "caution": "Some of these results are doubtful; see the notes after them.", "values": {"sites": {"Y": {"Vzz_1e21_V_per_m2": 5.17, "asymmetry": 0.39}, "Mn": {"Vzz_1e21_V_per_m2": 0.74, "asymmetry": 0.57, "isotope": "55Mn", "quadrupole_coupling_size_MHz": 5.88, "highest_NQR_line_MHz": 1.67}, "Pt1": {"Vzz_1e21_V_per_m2": 1.09, "asymmetry": 0.46, "Vzz_axis": "along c"}, "Pt2": {"Vzz_1e21_V_per_m2": -3.63, "asymmetry": 0.76}, "Ga1": {"Vzz_1e21_V_per_m2": -2.58, "asymmetry": 0.05, "isotope": "69Ga", "quadrupole_coupling_size_MHz": 10.7, "highest_NQR_line_MHz": 5.34}, "Ga2": {"Vzz_1e21_V_per_m2": -2.87, "asymmetry": 0.04, "isotope": "69Ga", "quadrupole_coupling_size_MHz": 11.8, "highest_NQR_line_MHz": 5.93}, "Ga3": {"Vzz_1e21_V_per_m2": -3.14, "asymmetry": 0.21, "isotope": "69Ga", "quadrupole_coupling_size_MHz": 13.0, "highest_NQR_line_MHz": 6.54}}}, "structure": {"cell": {"a": 4.083, "c": 10.992}, "sites": [["Y", "2g", 0, 0.5, 0.2518], ["Mn", "1a", 0, 0, 0], ["Pt", "1b", 0.5, 0.5, 0], ["Pt", "2g", 0, 0.5, 0.6369], ["Ga", "1c", 0.5, 0.5, 0.5], ["Ga", "1d", 0, 0, 0.5], ["Ga", "2g", 0, 0.5, 0.8607]], "relaxed_in": "r²SCAN", "starting_structure": "a calculated one from the Alexandria database"}, "ground_state": {"method": "r²SCAN", "program": "dft", "energy_above_hull_meV_per_atom": 31, "magnetic_order": "antiferromagnetic"}, "notes_on_the_results": {"notes": ["At Pt1, a coarser mesh of k-points changes the gradient by 11%.", "By Löwdin's projections in the DFT code, Pt1's d orbitals hold 8.99 electrons, and dxy + dx²−y² − (dxz + dyz)/2 − dz² is +0.02, with z along the axis of Vzz; Pt2's d orbitals hold 9.01 electrons, and dxy + dx²−y² − (dxz + dyz)/2 − dz² is +0.03, with z along the axis of Vzz. These counts move charge from anions to cations, so they compare only between sites with like neighbours, and to about 0.03 electron. A positive imbalance makes Vzz more positive, but uneven p orbitals, which aren't counted, often outweigh it.", "The gradient at Pt1 and Pt2 is what is left of large parts that cancel.", "At Y, Mn, Ga1, Ga2 and Ga3, a coarser mesh of k-points may change the gradient by up to a quarter, or by 0.04 × 10²¹ V/m² where it is small.", "We haven't compared a gradient at Pt1 and Pt2 with measurement, so the known error doesn't cover it.", "The gradients are those of the magnetic state, whose order, uneven filling of the orbitals or slight distortion can give a site a gradient or an asymmetry that the structure's symmetry forbids. Where it makes a site's atoms differ, the largest is given. Vzz runs from +4.98 to +5.17 at Y and from −3.14 to −2.86 at Ga3. An NQR line leaves out the hyperfine field of that order, which would split it."]}, "run_times": {"this_property": ["r²SCAN single point with electric field gradients (20 atoms, 520 k-points, spin-polarised): 5.4 min on 16 vCPUs (Intel Xeon).", "r²SCAN single point with electric field gradients on a coarser k-mesh as a check (20 atoms, 270 k-points, spin-polarised): 1.7 min on 16 vCPUs (Intel Xeon).", "r²SCAN single point (20 atoms, 270 k-points, spin-polarised): 88 s on 16 vCPUs (AMD EPYC).", "Together these used 2.3 vCPU-hours."]}}